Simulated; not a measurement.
{"formula": "VO(PO4)", "space_group": "Pnma", "property": "orbital make-up of the electronic states", "method": {"name": "r²SCAN, with Löwdin's projections of the states", "program": "our DFT code", "known_error": "In our tests on 61 crystals, our DFT code and VASP agreed within 0.05 eV on a centre and 1 point on a share nine times in ten, but another choice of orbitals often changes a share by 10 to 60% of itself, and typically moves a centre by 0.1 eV, or by 0.3 for an early metal's d and 0.7 for a metal's p."}, "notes": ["Our DFT code projects the states on free atoms' orbitals, made orthogonal by Löwdin's method, and our own script averages over energy, so counts and shares are approximate.", "A shell's centre is the mean energy of the middle 80% of its filled states, over all its element's atoms, and its marks are the means around their 10% and 90% points. Its count includes its share of the bonds, so a formally empty shell has one too.", "What a shell has below the lowest energy that is counted, as in the 2s bands of N, O and F, is left out, so its count can be short.", "Energies are from the valence-band top, and states are counted down to −12 eV. A shell may have gaps between its marks, so its centre is a mean and needn't be a level. Weight in a distant band can pull a mark far out, and the centre too.", "The shares of the highest filled and the lowest empty state are means over any states that are degenerate with them. Those within 0.3 eV can differ, since a flatter band nearby can outweigh that state.", "The rest of the states lies in shells that aren't named, such as most elements' outer s, or in no orbital, as between the atoms. Most metals' empty p shells aren't projected on, so their neighbours' counts and shares take in part of that weight.", "The remaining notes are on the crystal's structure and ground state.", "In our tests on thirteen oxides of pentavalent V, the gap in r²SCAN was from 13% narrower than the measured one to 30% wider, and more often wider."], "values": {"filled_shells": {"V 3d": {"electrons_per_atom": 2.9, "centre_eV": -3.84, "lower_mark_eV": -6.6, "upper_mark_eV": -1.8}, "P 3p": {"electrons_per_atom": 1.0, "centre_eV": -5.35, "lower_mark_eV": -6.5, "upper_mark_eV": -2.3}, "O 2p": {"electrons_per_atom": 4.8, "centre_eV": -2.99, "lower_mark_eV": -6.4, "upper_mark_eV": -0.7}}, "shares_within_0.3_eV_of_the_valence_band_top_percent": {"O 2p": 98, "V 3d": 1, "the rest": 1}, "shares_within_0.3_eV_of_the_conduction_band_bottom_percent": {"V 3d": 78, "O 2p": 18, "P 3p": 2, "the rest": 2}, "shares_of_the_highest_filled_state_percent": {"O 2p": 99, "the rest": 1}, "shares_of_the_lowest_empty_state_percent": {"V 3d": 80, "O 2p": 14, "P 3p": 4, "the rest": 2}}, "structure": {"cell": {"a": 7.654, "b": 6.151, "c": 7.08}, "sites": [["V", "4c", 0.1735, 0.25, 0.232], ["P", "4c", 0.3803, 0.25, 0.618], ["O", "4c", 0.0485, 0.25, 0.9978], ["O", "4c", 0.2177, 0.25, 0.4875], ["O", "4c", 0.3658, 0.25, 0.1545], ["O", "8d", 0.1258, 0.5503, 0.246]], "relaxed_in": "r²SCAN", "starting_structure": "a measured one from the Crystallography Open Database"}, "ground_state": {"method": "r²SCAN", "program": "our DFT code", "energy_above_hull_meV_per_atom": 0, "magnetic_order": "none"}, "run_times": {"this_property": ["Our DFT code, r²SCAN single point with density of states (28 atoms, 4×4×4 k-mesh, 576-point k-mesh for the density of states): 44 s on 16 vCPUs (AMD EPYC)."]}}